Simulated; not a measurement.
{"formula": "YTi2O5", "space_group": "Pmmn", "property": "a calculation that gave no result", "of": {"calculation": "magnetocrystalline anisotropy", "settings": {"functional": "r2SCAN", "self-consistent": false}}, "method": {"name": "magnetocrystalline anisotropy, for the crystal as relaxed in r²SCAN+U (U = 1.4 eV on Ti)", "program": "dft"}, "notes": ["The remaining notes are on the crystal's structure and ground state.", "r²SCAN+U can choose the wrong magnetic order, or give one to a crystal that really has none.", "A U can give moments to a compound with one d electron that really has none, as it does the metal SrVO₃, and VO₂, whose ions really pair."], "caution": "The crystal's structure or ground state is in some doubt; see the notes after the results.", "structure": {"origin_choice": 2, "cell": {"a": 3.516, "b": 11.726, "c": 4.937}, "sites": [["Y", "2a", 0.25, 0.25, 0.1562], ["Ti", "4e", 0.25, 0.5944, 0.3861], ["O", "2b", 0.25, 0.75, 0.5377], ["O", "4e", 0.25, 0.0794, 0.4361], ["O", "4e", 0.25, 0.6353, 0.0393]], "relaxed_in": "r²SCAN+U (U = 1.4 eV on Ti)", "starting_structure": "a calculated one from the Alexandria database"}, "ground_state": {"method": "r²SCAN+U", "program": "dft", "energy_above_hull_meV_per_atom": 87, "magnetic_order": "ferromagnetic", "kind_of_order_is_decided_in_this_method": false}, "notes_on_the_results": {"notes": ["The anisotropy is not settled, since the spins' response to spin–orbit coupling could not be solved.", "The remaining notes are on the crystal's structure and ground state.", "The magnetic order is undecided, since the lowest states are too close to rank with confidence.", "The crystal comes out as a metal with its U, which suits insulators: a U favours moments, and an order of charges or orbitals that would open a gap can be missed."]}, "run_times": {"this_calculation": ["r²SCAN single point with force-theorem magnetic anisotropy, stopped by an error (16 atoms, 216 k-points, spin-polarised): 42 s on 16 vCPUs (AMD EPYC)."]}}